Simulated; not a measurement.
{"formula": "CoNi2Sn4", "space_group": "C2/m", "property": "optical response and colour of a metal", "method": {"name": "r²SCAN", "program": "dft", "known_error": "In our tests on 21 metals, its reflectance near 633 nm missed the measured one by 4 percentage points in the median, but by 19 to 28 in copper, TiN and AuAl₂, and in an earlier test by 38 in VN."}, "notes": ["The spectrum is that of independent particles, without local fields or spin–orbit coupling. The free electrons' damping isn't calculated, but taken as 0.1 eV. The transitions between bands are smeared by 0.1 eV, and their lifetimes, which would smooth peaks and dips, are left out.", "A reflectance is a flat surface's at normal incidence, and the colour is that of its mirror reflection in daylight. They and ε are means over polarisations. The film is free-standing and has that mean ε, and the sunlight is AM1.5G. The sphere is far smaller than the wavelength, and a value for a range is a mean over photon energy. The dip is the lowest clear local minimum from 390 to 750 nm, and its place is only rough.", "The lowest plasmon is taken as the first energy at which ε₁ rises through zero with an ε₂ under 2, or under 5 if that zero is sharp. The strongest peak of energy loss can lie far higher. Over 8 eV ε₁ often grazes zero, so the plasmon can be many eV wide, and another zero could have counted. Its energy hasn't been tested against measurement.", "The remaining notes are on the crystal's structure and ground state.", "r²SCAN puts the magnetic metals Cr, Fe and Co too low in energy beside many of their compounds, so one that has been made can seem unstable, most of all where that element is among its competing phases. r²SCAN puts grey tin, the reference for Sn, about 0.1 eV per atom too far below white tin, the metal (against the real difference in Mehl et al., arXiv:2010.07168). So a metal's formation energy can be about 0.1 eV too high for each Sn atom, as our fit to measured intermetallics also finds, with a wide scatter. That changes its energy above the hull only where elemental Sn is a competing phase."], "values": {"unscreened_plasma_energy_of_free_electrons_eV": 4.68, "least_unscreened_plasma_energy_over_polarisations_eV": 3.2, "polarisation_of_plasmon_and_onset": "in the direction in which the crystal conducts best", "lowest_plasmon_eV": 15.38, "interband_onset_eV": null, "reflectance_percent": {"450 nm": 47, "550 nm": 50, "633 nm": 54, "650 nm": 54}, "permittivity_at_633_nm": {"ε1": 1.8, "ε2": 21}, "dip_in_reflectance": {"wavelength_nm": 480, "reflectance_percent": 47}, "interband_ε2": {"0.5 eV": 48, "0.75 eV": 26, "1 eV": 24, "1.25 eV": 25, "1.5 eV": 22, "2 eV": 20, "3 eV": 19, "5 eV": 9.9}, "colour_CIELAB": {"L*": 76, "a*": 2, "b*": 3, "C*": 4}, "sunlight_absorbed_by_an_opaque_piece_percent": 43, "daylight_through_a_10_nm_film_percent": 24, "width_of_hyperbolic_range_eV": 0.0, "absorption_of_a_small_sphere_in_water_um2_per_um3": {"400 to 700 nm": 13, "700 to 1350 nm": 5.3}, "mean_interband_ε2_from_800_to_2500_nm": 27}, "structure": {"cell": {"a": 12.203, "b": 4.018, "c": 5.218, "beta": 105.18}, "sites": [["Co", "2a", 0, 0, 0], ["Ni", "4i", 0.2165, 0, 0.3359], ["Sn", "4i", 0.1689, 0, 0.8108], ["Sn", "4i", 0.4272, 0, 0.6944]], "relaxed_in": "r²SCAN", "starting_structure": "a calculated one from the Alexandria database"}, "ground_state": {"method": "r²SCAN", "program": "dft", "energy_above_hull_meV_per_atom": 47, "magnetic_order": "none"}, "notes_on_the_results": {"notes": ["The free electrons' plasma energy is 4.68 eV (5.8 along b, 4.7 at 12° from c and 3.2 at 28° from a). The plasmon is given for light polarised in the direction in which the crystal conducts best. That polarisation's ε₁ first rises through zero at 2.16 eV, but with an ε₂ of 15 that is too damped to count as a plasmon. The lowest zero that is sharp, or has little loss, is the plasmon at 15.38 eV.", "For light polarised in the direction in which the crystal conducts best, the ε₂ of the transitions between bands is already over 1 at 0.3 eV, the lowest energy that is looked at, so no onset is given. A clear window, in which it stays under 1 just above the plasmon, is looked for only where the plasmon lies under 5 eV.", "At 633 nm, by axis, ε is −2.5 + 15i along b, −0.61 + 25i at 16° from c and 8.6 + 22i at 31° from a. Depending on the polarisation, the reflectance runs from 51 to 57%, a contrast of 7 points by the unrounded values.", "The absorption of a small sphere of it in water has no strong, clear peak between 0.5 and 5 eV, but rises to 51 μm² per μm³ by 5 eV. The sphere's plasmon needs ε₁ near −3.5 and a small ε₂.", "From 0.85 eV to 2.22 eV, ε₁ is negative for one polarisation and positive for another, and that is the widest of several such stretches. But to count as hyperbolic it has to be larger in size than ε₂ in both, and no such range is 0.05 eV wide. Within that stretch it comes nearest at 1.47 eV, where ε is −8.6 + 22i along b and 8.5 + 21i nearly perpendicular to the bc plane."]}, "run_times": {"this_property": ["r²SCAN single point with independent-particle optics (7 atoms, 576 k-points, 108 bands, k·p interpolation between the k-points): 2.5 min on 4 vCPUs (AMD EPYC)."]}}